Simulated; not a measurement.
{"formula": "BaNi3P3", "space_group": "Pm-3n", "property": "Bader charges", "method": {"name": "r²SCAN, with Bader's analysis of the density", "program": "our DFT code", "known_error": "In our tests on over 100 crystals, our DFT code's and VASP's mean charges of an element differed by 0.01 e in the median, and by about 0.3 e at most, in perchlorates, where our DFT code's match a calculation with all the electrons."}, "notes": ["A Bader charge is not an oxidation state: in a salt it's usually smaller, and in an alloy it also counts how the atoms share the space.", "Our own script averages the atoms' charges, and gives any maximum of the density on a bond between two like atoms of a non-metal or metalloid to those atoms.", "Electrons between the atoms, as in an electride, count as an atom's unless the density has a maximum there."], "values": {"mean_charges_e": {"Ba": 1.36, "Ni": 0.05, "P": -0.5}, "mean_basin_volumes_Å3": {"Ba": 24.1, "Ni": 13.3, "P": 19.1}}, "structure": {"cell": {"a": 6.238}, "sites": [["Ba", "2a", 0, 0, 0], ["Ni", "6c", 0.25, 0, 0.5], ["P", "6d", 0.25, 0.5, 0]], "relaxed_in": "r²SCAN", "starting_structure": "a calculated one from the Alexandria database"}, "ground_state": {"method": "r²SCAN", "program": "our DFT code", "energy_above_hull_meV_per_atom": 82, "magnetic_order": "none"}, "run_times": {"this_property": ["Our DFT code, r²SCAN single point with Bader charges (14 atoms, 500 k-points): 41 s on 4 vCPUs (Intel Xeon)."]}}